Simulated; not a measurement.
{"formula": "NaAg2CeCl8", "space_group": "P2/m", "property": "magnetic ground state among collinear orders", "method": {"name": "r²SCAN+rVV10", "program": "dft", "known_error": "On insulators without a U in our tests, it told rightly whether a magnet has a net moment or is an antiferromagnet in 124 of 135, missed measured ordered moments by 0.4 μB on average, and gave an order to 9 of 22 that really have none. Its competing phases and elements may have used any of our builds. Put on one zero, their energies agreed within 0.13 meV per atom in nine of ten, but about one magnetic run in fifty ended in another state."}, "notes": ["The moments are spins alone, and a site's is that within a sphere whose radius is about 0.4 of its atom's shortest bond.", "A label such as Cl1 counts that element's sites, in the structure's order."], "caution": "Some of these results are doubtful; see the notes after them.", "values": {"magnetic_order": "antiferromagnetic", "kind_of_order_is_decided_in_this_method": false, "net_moment_μB_per_formula_unit": 0.0, "site_moments_μB": {"Ag": [0.21, -0.21], "Cl1": [0.16, -0.16], "Cl2": [0.08, -0.08]}, "list_of_orders": [{"order": "the ground state's order (spins opposed in none of the Ag–Ag pairs at 3.68 Å, all at 6.08 Å and none at 6.53 Å)", "energy_meV_per_magnetic_atom": -0.3}, {"order": "spins opposed in none of the Ag–Ag pairs at 3.68 Å, all at 6.08 Å and all at 6.53 Å", "energy_meV_per_magnetic_atom": -0.2}, {"order": "spins opposed in none of the Ag–Ag pairs at 3.68 Å, none at 6.08 Å and all at 6.53 Å", "energy_meV_per_magnetic_atom": -0.1}, {"order": "parallel spins", "energy_meV_per_magnetic_atom": 0}, {"order": "spins opposed in all of the Ag–Ag pairs at 3.68 Å, all at 6.08 Å and all at 6.53 Å", "energy_meV_per_magnetic_atom": 2.0}]}, "structure": {"cell": {"a": 6.083, "b": 7.798, "c": 6.531, "beta": 94.06}, "sites": [["Na", "1a", 0, 0, 0], ["Ag", "2l", 0.5, 0.2361, 0.5], ["Ce", "1b", 0, 0.5, 0], ["Cl", "2m", 0.2537, 0, 0.3579], ["Cl", "2n", 0.271, 0.5, 0.3502], ["Cl", "4o", 0.2399, 0.2621, 0.8477]], "relaxed_in": "r²SCAN+rVV10", "starting_structure": "a calculated one from the Alexandria database"}, "ground_state": {"method": "r²SCAN+rVV10", "program": "dft", "energy_above_hull_meV_per_atom": 42}, "notes_on_the_results": {"notes": ["By their coarse meshes of k-points, the list's energies can be several meV off.", "The magnetic order is undecided, since the lowest states are too close to rank with confidence. One of them has a net moment of 1.0 μB per formula unit, and the values are for another. Spins are parallel out to 4.12 Å, and opposed in all of the Ag–Ag pairs at 6.08 Å and in none at 6.53 Å. The spins form alternating (100) layers, 6.1 Å apart.", "This is the lowest state found from 17 collinear starts. The list's distances and energies, per Ag, are from rougher runs with fewer k-points, on the structure relaxed from parallel spins. With the full k-points, and relaxed only where that promised a gain, this state lies 0.4 meV per Ag below parallel spins. Relaxing this order promised next to no gain, so its structure is the one to which the parallel start relaxed. The list leaves out further states, from +2.2 up.", "In r²SCAN+rVV10, a gap as narrow as this crystal's is often half the real one, or less."]}}